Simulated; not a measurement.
{"formula": "BaMgZnS3", "space_group": "Cmcm", "property": "orbital make-up of the electronic states", "method": {"name": "r²SCAN, with Löwdin's projections of the states", "program": "our DFT code", "known_error": "In our tests on 61 crystals, our DFT code and VASP agreed within 0.05 eV on a centre and 1 point on a share nine times in ten, but another choice of orbitals often changes a share by 10 to 60% of itself, and typically moves a centre by 0.1 eV, or by 0.3 for an early metal's d and 0.7 for a metal's p."}, "notes": ["Our DFT code projects the states on free atoms' orbitals, made orthogonal by Löwdin's method, and our own script averages over energy, so counts and shares are approximate.", "A shell's centre is the mean energy of the middle 80% of its filled states, over all its element's atoms, and its marks are the means around their 10% and 90% points. Its count includes its share of the bonds, so a formally empty shell has one too.", "In our tests against measurement (in arXiv:1505.05245 and arXiv:2007.11150), r²SCAN put the d states of Zn and Cd 1.6 to 3.2 eV too high.", "Energies are from the valence-band top, and states are counted down to −17 eV. A shell may have gaps between its marks, so its centre is a mean and needn't be a level. Weight in a distant band can pull a mark far out, and the centre too.", "The shares of the highest filled and the lowest empty state are means over any states that are degenerate with them. Those within 0.3 eV can differ, since a flatter band nearby can outweigh that state.", "The rest of the states lies in shells that aren't named, such as most elements' outer s, or in no orbital, as between the atoms. Most metals' empty p shells aren't projected on, so their neighbours' counts and shares take in part of that weight.", "The empty d shell of Ba is projected on for the shares, and not for the counts.", "The d shell of Ba is wide enough to take in part of the neighbours' states, so its weight in the filled states can be too high.", "These states are calculated without spin–orbit coupling, which would split Ba 5p.", "The remaining notes are on the crystal's structure and ground state.", "The gap in r²SCAN is typically 20 to 30% too narrow, by our tests."], "structure": {"cell": {"a": 3.97, "b": 13.571, "c": 9.92}, "sites": [["Ba", "4c", 0, 0.2524, 0.25], ["Mg", "4a", 0, 0, 0], ["Zn", "4c", 0, 0.5325, 0.25], ["S", "4c", 0, 0.9361, 0.25], ["S", "8f", 0, 0.3737, 0.5575]], "relaxed_in": "r²SCAN", "starting_structure": "a calculated one from the Alexandria database"}, "values": {"filled_shells": {"Ba 5p": {"electrons_per_atom": 6.0, "centre_eV": -12.22, "lower_mark_eV": -13.1, "upper_mark_eV": -11.3}, "Zn 3d": {"electrons_per_atom": 10.0, "centre_eV": -6.24, "lower_mark_eV": -6.4, "upper_mark_eV": -5.6}, "S 3p": {"electrons_per_atom": 5.4, "centre_eV": -1.86, "lower_mark_eV": -4.2, "upper_mark_eV": -0.6}}, "shares_within_0.3_eV_of_the_valence_band_top_percent": {"S 3p": 93, "Zn 3d": 3, "Ba 5d": 2, "the rest": 2}, "shares_within_0.3_eV_of_the_conduction_band_bottom_percent": {"Ba 5d": 71, "S 3p": 5, "the rest": 23}, "shares_of_the_highest_filled_state_percent": {"S 3p": 95, "Zn 3d": 3, "the rest": 2}, "shares_of_the_lowest_empty_state_percent": {"Ba 5d": 71, "S 3p": 4, "Zn 3d": 1, "the rest": 24}}, "ground_state": {"method": "r²SCAN", "program": "our DFT code", "energy_above_hull_meV_per_atom": 35, "magnetic_order": "none"}, "notes_on_the_results": {"notes": ["The highest energy at which Ba 5p holds most of the states is −11.72 eV, with no empty range between that and the next filled states."]}, "run_times": {"this_property": ["Our DFT code, r²SCAN single point with density of states, 2 runs (12 atoms, 147 k-points, 1,350-point k-mesh for the density of states): 29 to 58 s each on 16 vCPUs.", "Of these, the runs added for the analysis of the shells (methods run: r²SCAN) used 7.7 vCPU-minutes.", "Of these, the runs added for the analysis of the band edges (methods run: r²SCAN) used 15 vCPU-minutes.", "A calculation may also rest on runs that weren't added for it."]}}